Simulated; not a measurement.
{"formula": "TiSn(PO4)2", "space_group": "P2_1/m", "property": "Bader charges", "method": {"name": "r²SCAN+rVV10, with Bader's analysis of the density", "program": "our DFT code", "known_error": "In our tests on over 100 crystals, our DFT code's and VASP's mean charges of an element differed by 0.01 e in the median, and by about 0.3 e at most, in perchlorates, where our DFT code's match a calculation with all the electrons."}, "notes": ["Sites are numbered by element in the order of the structure's list, and are given only where an element's atoms differ by 0.05 e or more.", "A Bader charge is not an oxidation state: in a salt it's usually smaller, and in an alloy it also counts how the atoms share the space.", "Our own script averages the atoms' charges, and gives any maximum of the density on a bond between two like atoms of a non-metal or metalloid to those atoms.", "The values leave out spin–orbit coupling.", "The remaining notes are on the crystal's structure and ground state.", "The gap in r²SCAN+rVV10 is typically 20 to 30% too narrow, by our tests."], "caution": "The crystal's structure or ground state is in some doubt; see the notes after the results.", "structure": {"cell": {"a": 4.938, "b": 6.234, "c": 10.35, "beta": 99.55}, "sites": [["Ti", "2e", 0.1577, 0.25, 0.2037], ["Sn", "2e", 0.2803, 0.25, 0.6764], ["P", "2e", 0.7972, 0.25, 0.38], ["P", "2e", 0.8794, 0.25, 0.8985], ["O", "2e", 0.1673, 0.25, 0.8654], ["O", "2e", 0.4865, 0.25, 0.331], ["O", "2e", 0.8607, 0.25, 0.5253], ["O", "2e", 0.901, 0.25, 0.05], ["O", "4f", 0.0642, 0.5674, 0.6899], ["O", "4f", 0.281, 0.5451, 0.1549]], "relaxed_in": "r²SCAN+rVV10", "starting_structure": "a calculated one from the Materials Project"}, "values": {"mean_charges_e": {"Ti": 2.39, "Sn": 1.57, "P": 3.87, "O": -1.46}, "charges_of_unlike_sites_e": {"O1": -1.5, "O2": -1.46, "O3": -1.53, "O4": -1.4, "O5": -1.45, "O6": -1.46}, "mean_basin_volumes_Å3": {"Ti": 7.5, "Sn": 21.8, "P": 2.8, "O": 15.2}}, "ground_state": {"method": "r²SCAN+rVV10", "program": "our DFT code", "energy_above_hull_meV_per_atom": 68, "magnetic_order": "none"}, "notes_on_the_results": {"notes": ["The remaining notes are on the crystal's structure and ground state.", "The crystal's relaxation moved far from the starting structure.", "The crystal's strongest bonds, judged by their lengths, formed layers before its relaxation, and now form a three-dimensional network."]}, "run_times": {"this_property": ["Our DFT code, r²SCAN+rVV10 single point with Bader charges (24 atoms, 120 k-points): 22 s on 16 vCPUs (Intel Xeon)."]}}